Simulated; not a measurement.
{"formula": "La2MgIr3Sn4", "space_group": "P-4m2", "property": "plasma frequency and Fermi velocity", "method": {"name": "r²SCAN", "program": "The DFT code and BoltzTraP2 26.3.1", "known_error": "In our tests on 28 metals, its plasma frequencies missed the measured ones by 13% in the median and were mostly too high, most of all in the magnets Fe and FeSn, at 1.7 and 2.6 times the measured."}, "notes": ["BoltzTraP2 interpolated the bands from 243 irreducible k-points. The sums over the Fermi surface are at 300 K, without spin–orbit coupling. The plasma frequency is Drude's, unscreened. All electrons are taken to have one mean free path λ, which isn't calculated. Correlations that make electrons heavier are left out."], "structure": {"cell": {"a": 4.499, "c": 11.241}, "sites": [["La", "2g", 0, 0.5, 0.2607], ["Mg", "1a", 0, 0, 0], ["Ir", "1b", 0.5, 0.5, 0], ["Ir", "2g", 0, 0.5, 0.627], ["Sn", "1c", 0.5, 0.5, 0.5], ["Sn", "1d", 0, 0, 0.5], ["Sn", "2g", 0, 0.5, 0.8589]], "relaxed_in": "r²SCAN", "starting_structure": "a calculated one from the Alexandria database"}, "values": {"plasma_frequency_eV": 3.69, "rms_fermi_velocity_1e5_m_per_s": 4.46, "resistivity_times_mean_free_path_1e-16_ohm_m2": 17.2, "lowest_plasma_frequency_eV": 1.85, "highest_plasma_frequency_eV": 4.32, "resistivity_times_mean_free_path_along_best_axis_1e-16_ohm_m2": 12.8, "resistivity_times_mean_free_path_along_worst_axis_1e-16_ohm_m2": 55.1}, "ground_state": {"method": "r²SCAN", "program": "dft", "energy_above_hull_meV_per_atom": 64, "magnetic_order": "none"}, "notes_on_the_results": {"notes": ["The plasma frequency is 4.32 eV in the ab plane and 1.85 along c, with a root mean square of 3.69. On their own k-mesh, these sums have 0.59 states per eV and atom at the Fermi level.", "The resistivity times λ is 12.8 × 10⁻¹⁶ Ω m² in the ab plane and 55.1 along c, with a harmonic mean of 17.2."]}, "run_times": {"this_property": ["r²SCAN single point with band energies (10 atoms, 196 k-points, bands at 50 k-points): 25 s on 4 vCPUs (AMD EPYC).", "r²SCAN single point with band energies, 4 runs (10 atoms, 196 k-points): from 11 s (bands at 105 k-points) to 26 s (bands at 320 k-points) on 16 vCPUs (AMD EPYC), summing to 76 s.", "BoltzTraP2, band interpolation and Boltzmann transport, 3 runs (10 atoms, 7 bands): from 3 s (50 irreducible k-points) to 4 s (243 irreducible k-points) on 4 vCPUs (AMD EPYC), summing to 11 s.", "Together these used 23 vCPU-minutes."]}}